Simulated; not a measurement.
{"material": "amorphous SiO₂/largely crystalline HfO₂ with an oxide layer of 75% Tl and 25% La", "family": "dipole layers between amorphous silica and largely crystalline hafnia", "design": {"dopant": "Tl", "codopant": "La", "share": 25}, "added_cations_1e14_per_cm2": {"La": 1.81, "Tl": 5.44}, "method": "Learned potentials made this structure. NEP89 quenched the two films, and PET-MAD relaxed them, and then, with every mass set to 25 u, melted the middle of the stack at 5000 K, held it at 3200 K for 4.5 ps, cooled it to 1400 K in 9 ps and then to 100 K, and relaxed it. r²SCAN at 500 eV (PAW, Γ point, dipole correction) then relaxed it for up to 12 steps, towards 0.12 eV/Å. Atoms tagged 0 stayed where the potentials put them, and those tagged 2 moved as one body. The undoped stacks' and crystalline oxides' values were calculated beforehand in the DFT code, with the same PAW files. A threshold shift is the vacuum step of a blank, which is the same stack with a layer of HfO₂, less this stack's.", "check_against_measurements": "This method missed its check: for six elements, differences between mean shifts were 0.32 V off, where 0.25 was allowed and predicting no change gives 0.44. That supports a large change's direction, and not its size. The other quantities are unchecked. No measured shift was compared for Tl.", "limits": "There is no silicon channel, gate metal or fixed charge, and the layer was put at the interface by hand. The potentials have no explicit long-range electrostatics. PET-MAD's energies favour large dipoles more than r²SCAN's do, so it probably exaggerates differences between layers. The slab's free faces can set its gap. The melt's height is fixed by an assumed volume for each oxide, which the added thickness mostly repeats.", "note": "This is one small glass. Its step scatters from glass to glass by 0.6 to 1.2 V, depending on the layer, so only the mean of many is a prediction. A state's shares are as the DFT code divides it among the atoms, and another division would give other shares.", "zero_of_the_shifts": "The blank only adds HfO₂ to HfO₂, which should shift nothing, yet its vacuum step lies 0.26 ± 0.05 V from that of the stack with no layer, for an unknown cause. So the zero of these shifts is unsure by about that much, and those from the blank were mostly more negative than the measured ones.", "threshold_shift_of_all_cells_V": {"mean": -1.09, "standard_error": 0.087, "cells": 125, "mean_from_the_stack_with_no_layer": -0.82}, "r2SCAN": {"vacuum_step_hafnia_less_silica_eV": -1.057, "slab_gap_eV": 3.538, "highest_filled_state_shares": {"Si": 0.01, "O": 0.63, "Hf": 0.03, "La": 0.0, "Tl": 0.32}, "lowest_empty_state_shares": {"Si": 0.06, "O": 0.37, "Hf": 0.02, "La": 0.02, "Tl": 0.53}, "threshold_shift_V": 0.206, "largest_force_left_eV_per_angstrom": 0.118, "dopants": {"La": {"effective_coordination_number": 4.19, "oxygen_bond_angstrom": 2.311, "share_of_its_oxygens_on_Si": 0.62, "share_of_its_oxygens_on_Hf": 0.38}, "Tl": {"effective_coordination_number": 3.68, "oxygen_bond_angstrom": 2.695, "share_of_its_oxygens_on_Si": 0.65, "share_of_its_oxygens_on_Hf": 0.45}}, "Si_O_Si_bridges": 43, "oxygens_on_one_Si": 10, "O_O_bonds": 0}, "structure_from_the_learned_potentials": {"cell_angstrom": [10.5, 10.5, 29.0], "elements": "Si O Si O O O O O O Si O O O O Si Si O Si O Si O O O O Si O Si Si O O Si O O Si Si Si O O O Si O Si O O O Si Si Si Si O O O O O O O O O O O Si Si O O Si O O Si O O O O O O O Hf Hf O O Hf O O O Hf O O Hf O Hf O O Hf O Hf O O Hf Hf O O Hf O O Hf O O O O Hf Hf Hf O O O O O Hf O Hf O O O O O O O O Hf Hf O O O Hf Hf Hf O O O O O O Hf Hf O La O O O Tl Tl Tl O O Tl La O Tl Tl", "tags": "00010100001101010001111001111001111101100101001000011001000111011110001111212111112121212121211111221211212122221112212222211211122122121222122211111111111111", "positions_angstrom": [[9.522, 5.212, 6.326], [1.116, 10.161, 7.536], [8.882, 2.516, 6.319], [0.274, 0.409, 12.427], [2.77, 6.05, 5.493], [9.914, 2.001, 17.773], [8.828, 3.955, 5.542], [6.67, 3.954, 8.892], [2.35, 8.626, 5.611], [1.227, 9.735, 5.946], [1.388, 7.302, 12.797], [10.026, 2.529, 15.152], [7.623, 1.512, 6.052], [4.088, 8.427, 9.92], [9.323, 7.994, 6.265], [3.227, 4.502, 9.08], [2.025, 3.406, 5.231], [4.542, 7.228, 8.776], [2.175, 1.933, 7.281], [1.125, 1.098, 11.304], [7.722, 0.675, 10.759], [0.739, 1.19, 9.685], [2.618, 0.23, 11.332], [5.944, 7.46, 7.957], [6.15, 8.318, 6.577], [5.155, 0.079, 10.622], [0.241, 6.893, 11.781], [9.927, 7.847, 9.35], [3.127, 0.282, 8.89], [8.635, 5.38, 7.693], [1.447, 2.0, 5.824], [7.272, 8.762, 10.457], [6.038, 2.476, 10.871], [7.923, 7.39, 11.113], [10.03, 3.222, 16.574], [0.418, 4.073, 10.683], [1.71, 0.561, 5.103], [4.136, 3.192, 9.364], [6.84, 6.429, 11.756], [3.375, 7.465, 6.061], [9.518, 6.581, 5.483], [6.233, 0.951, 11.484], [7.717, 8.217, 6.158], [4.196, 5.798, 9.493], [3.365, 7.484, 7.687], [2.111, 4.739, 6.207], [1.757, 7.737, 14.362], [8.258, 4.146, 8.668], [6.875, 0.624, 7.218], [3.033, 4.495, 7.502], [9.944, 7.774, 7.771], [5.928, 0.839, 13.027], [0.933, 2.761, 11.521], [5.924, 9.937, 6.67], [8.842, 2.826, 7.917], [9.633, 9.387, 9.793], [4.935, 7.755, 5.606], [0.576, 4.932, 6.705], [10.242, 9.147, 5.577], [0.687, 7.372, 10.259], [8.133, 9.996, 9.726], [5.686, 2.717, 9.302], [5.98, 1.523, 8.21], [8.72, 6.831, 9.8], [3.7, 10.071, 10.204], [9.389, 4.06, 9.96], [9.252, 7.52, 12.155], [1.67, 0.915, 8.434], [10.326, 1.927, 5.947], [8.086, 10.448, 8.063], [1.752, 4.472, 9.774], [1.763, 0.263, 16.034], [6.768, 9.17, 18.082], [8.582, 10.155, 16.202], [1.446, 4.732, 23.892], [1.786, 10.157, 17.905], [8.451, 6.177, 22.362], [10.321, 9.662, 18.26], [8.473, 9.055, 19.849], [10.271, 8.062, 19.746], [0.423, 8.409, 14.972], [1.37, 1.132, 20.175], [6.694, 2.341, 21.886], [10.332, 2.439, 19.735], [1.439, 2.289, 23.829], [8.774, 4.27, 16.76], [3.194, 3.584, 23.468], [1.394, 6.431, 20.252], [6.696, 3.591, 23.473], [1.757, 3.565, 19.487], [4.949, 9.983, 23.889], [3.188, 2.218, 19.811], [10.192, 7.584, 21.871], [3.266, 7.679, 19.695], [8.483, 1.462, 20.091], [1.636, 8.902, 19.772], [8.391, 10.427, 18.11], [5.036, 10.263, 18.185], [6.699, 10.311, 22.076], [8.452, 9.989, 23.887], [6.558, 2.369, 19.777], [3.199, 5.055, 22.077], [4.903, 4.452, 16.665], [6.74, 7.871, 19.739], [10.195, 10.31, 22.065], [4.701, 3.512, 19.572], [3.194, 2.334, 21.881], [10.204, 6.705, 18.182], [4.949, 0.926, 22.367], [10.199, 8.838, 23.455], [1.446, 0.923, 22.354], [10.187, 2.338, 21.875], [9.901, 4.331, 19.354], [3.28, 1.021, 18.236], [8.408, 6.5, 20.223], [8.447, 2.296, 23.838], [4.949, 6.174, 22.365], [4.987, 1.064, 20.237], [3.2, 8.836, 23.459], [6.709, 7.589, 21.88], [3.202, 7.583, 21.876], [3.201, 10.307, 22.068], [4.943, 4.735, 23.897], [3.009, 8.791, 14.151], [4.932, 8.9, 19.818], [1.448, 7.541, 23.824], [3.326, 8.853, 17.854], [1.256, 5.268, 18.544], [8.474, 5.429, 18.418], [8.458, 7.545, 23.837], [6.698, 5.062, 22.083], [6.711, 6.518, 18.159], [8.446, 0.93, 22.36], [1.448, 6.169, 22.358], [5.143, 5.126, 18.445], [4.942, 2.292, 23.842], [7.035, 4.093, 18.95], [4.954, 7.542, 23.835], [8.448, 4.74, 23.893], [10.197, 5.056, 22.073], [5.008, 6.4, 20.23], [6.704, 8.839, 23.465], [10.194, 3.585, 23.464], [1.45, 9.983, 23.879], [10.299, 0.267, 14.731], [0.175, 5.255, 11.782], [3.172, 6.047, 18.352], [4.98, 10.385, 16.21], [8.718, 7.659, 15.635], [6.602, 2.798, 15.818], [2.772, 4.133, 15.122], [2.36, 6.473, 15.171], [0.882, 4.118, 16.887], [4.416, 6.91, 12.282], [3.86, 0.333, 14.486], [6.634, 1.244, 18.131], [4.589, 7.364, 15.887], [7.835, 4.269, 12.509]]}, "structure_after_r2SCAN": {"cell_angstrom": [10.5, 10.5, 29.0], "elements": "Si O Si O O O O O O Si O O O O Si Si O Si O Si O O O O Si O Si Si O O Si O O Si Si Si O O O Si O Si O O O Si Si Si Si O O O O O O O O O O O Si Si O O Si O O Si O O O O O O O Hf Hf O O Hf O O O Hf O O Hf O Hf O O Hf O Hf O O Hf Hf O O Hf O O Hf O O O O Hf Hf Hf O O O O O Hf O Hf O O O O O O O O Hf Hf O O O Hf Hf Hf O O O O O O Hf Hf O La O O O Tl Tl Tl O O Tl La O Tl Tl", "tags": "00010100001101010001111001111001111101100101001000011001000111011110001111212111112121212121211111221211212122221112212222211211122122121222122211111111111111", "positions_angstrom": [[9.522, 5.212, 6.326], [1.116, 10.161, 7.536], [8.882, 2.516, 6.319], [0.215, 0.407, 12.315], [2.77, 6.05, 5.493], [10.478, 2.221, 17.492], [8.828, 3.955, 5.542], [6.67, 3.954, 8.892], [2.35, 8.626, 5.611], [1.227, 9.735, 5.946], [1.566, 7.317, 12.701], [10.589, 2.73, 14.864], [7.623, 1.512, 6.052], [4.114, 8.439, 9.909], [9.323, 7.994, 6.265], [3.23, 4.505, 9.074], [2.025, 3.406, 5.231], [4.542, 7.228, 8.776], [2.175, 1.933, 7.281], [1.12, 1.123, 11.262], [7.764, 0.75, 10.66], [0.723, 1.227, 9.653], [2.616, 0.275, 11.318], [5.944, 7.46, 7.957], [6.15, 8.318, 6.577], [5.157, 0.086, 10.695], [0.358, 6.927, 11.748], [9.959, 7.865, 9.347], [3.13, 0.278, 8.897], [8.635, 5.38, 7.693], [1.447, 2.0, 5.824], [7.351, 8.814, 10.525], [6.016, 2.494, 10.851], [8.014, 7.443, 11.174], [10.588, 3.43, 16.284], [0.436, 4.095, 10.671], [1.71, 0.561, 5.103], [4.128, 3.189, 9.346], [6.96, 6.496, 11.871], [3.375, 7.465, 6.061], [9.518, 6.581, 5.483], [6.308, 0.987, 11.431], [7.717, 8.217, 6.158], [4.211, 5.793, 9.475], [3.365, 7.484, 7.687], [2.111, 4.739, 6.207], [2.07, 7.814, 14.212], [8.258, 4.146, 8.668], [6.875, 0.624, 7.218], [3.033, 4.495, 7.502], [9.944, 7.774, 7.771], [6.165, 0.912, 12.996], [0.958, 2.781, 11.497], [5.924, 9.937, 6.67], [8.842, 2.826, 7.917], [9.685, 9.414, 9.765], [4.935, 7.755, 5.606], [0.576, 4.932, 6.705], [10.242, 9.147, 5.577], [0.747, 7.386, 10.207], [8.185, 10.014, 9.713], [5.678, 2.726, 9.287], [5.98, 1.523, 8.21], [8.754, 6.869, 9.832], [3.713, 10.078, 10.22], [9.406, 4.076, 9.952], [9.389, 7.577, 12.158], [1.67, 0.915, 8.434], [10.326, 1.927, 5.947], [8.086, 10.448, 8.063], [1.76, 4.492, 9.758], [2.25, 0.411, 15.888], [7.29, 9.379, 17.855], [8.993, 10.391, 16.013], [2.012, 4.952, 23.598], [2.302, 10.425, 17.809], [9.017, 6.398, 22.068], [10.833, 9.88, 18.034], [9.0, 9.257, 19.62], [10.79, 8.251, 19.461], [0.798, 8.539, 14.864], [1.94, 1.326, 19.827], [7.26, 2.562, 21.592], [10.898, 2.679, 19.44], [2.006, 2.509, 23.536], [9.346, 4.484, 16.472], [3.761, 3.805, 23.175], [1.957, 6.621, 19.954], [7.262, 3.812, 23.179], [2.306, 3.79, 19.191], [5.515, 10.203, 23.595], [3.758, 2.474, 19.519], [10.759, 7.804, 21.577], [3.813, 7.884, 19.418], [9.046, 1.672, 19.797], [2.159, 9.092, 19.546], [8.899, 10.633, 17.937], [5.56, 10.477, 17.942], [7.265, 10.532, 21.782], [9.018, 10.21, 23.593], [7.111, 2.602, 19.498], [3.765, 5.276, 21.783], [5.425, 4.624, 16.377], [7.27, 8.061, 19.458], [10.762, 10.531, 21.771], [5.276, 3.735, 19.273], [3.76, 2.555, 21.587], [10.757, 6.911, 17.88], [5.515, 1.146, 22.073], [10.765, 9.058, 23.161], [2.013, 1.143, 22.06], [10.754, 2.558, 21.581], [10.464, 4.554, 19.063], [3.855, 1.285, 17.953], [8.977, 6.71, 19.924], [9.013, 2.516, 23.544], [5.515, 6.394, 22.071], [5.54, 1.293, 19.957], [3.766, 9.057, 23.165], [7.275, 7.81, 21.586], [3.769, 7.803, 21.582], [3.767, 10.528, 21.774], [5.509, 4.955, 23.603], [3.334, 8.827, 13.905], [5.469, 9.105, 19.573], [2.015, 7.762, 23.53], [3.837, 9.102, 17.648], [1.818, 5.498, 18.224], [9.033, 5.635, 18.111], [9.025, 7.766, 23.543], [7.264, 5.282, 21.789], [7.271, 6.728, 17.848], [9.013, 1.15, 22.066], [2.014, 6.389, 22.064], [5.715, 5.331, 18.131], [5.508, 2.512, 23.548], [7.604, 4.311, 18.669], [5.52, 7.762, 23.541], [9.014, 4.96, 23.6], [10.764, 5.276, 21.779], [5.573, 6.604, 19.932], [7.27, 9.06, 23.171], [10.76, 3.806, 23.171], [2.016, 10.203, 23.586], [10.72, 0.418, 14.651], [0.225, 5.292, 11.76], [3.742, 6.265, 18.052], [5.495, 10.599, 15.977], [9.021, 7.874, 15.347], [7.062, 2.753, 15.584], [3.251, 4.242, 14.84], [2.708, 6.55, 14.997], [1.455, 4.297, 16.606], [4.468, 6.689, 12.25], [4.166, 0.409, 14.34], [7.17, 1.463, 17.872], [4.949, 7.5, 15.664], [7.995, 4.311, 12.553]]}, "run_times": ["melt and quench of 2 cells with the learned potential PET-MAD, 64 runs (158 atoms): 2,806 to 4,915 s each on 4 vCPUs (AMD EPYC, Intel Xeon).", "r²SCAN relaxation, 125 runs (158 atoms): 82 to 870 s each on 16 vCPUs (AMD EPYC, Intel Xeon).", "HSE06 single point, 4 runs (158 atoms): 416 to 994 s each on 16 vCPUs (AMD EPYC, Intel Xeon)."]}